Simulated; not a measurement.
{"formula": "Ba3Fe2PdO9", "space_group": "P-3m1", "property": "orbital make-up of the electronic states", "method": {"name": "r²SCAN+U (U = 2.5 eV on Fe), with Löwdin's projections of the states", "program": "our DFT code", "known_error": "In our tests on eleven compounds of Cr to Ni, VASP's U, which acts on other orbitals than our DFT code's, gave the d states 1 to 9 points more of the valence edge, in one made the lowest empty state another band's, and moved the d states' centre up by up to 0.4 eV and the anion's p down by up to 0.6 in the five where those were compared, while another choice of orbitals often changes a share by 10 to 60% of itself."}, "notes": ["Our DFT code projects the states on free atoms' orbitals, made orthogonal by Löwdin's method, and our own script averages over energy, so counts and shares are approximate.", "A shell's centre is the mean energy of the middle 80% of its filled states, over all its element's atoms, and its marks are the means around their 10% and 90% points. Its count includes its share of the bonds, so a formally empty shell has one too.", "What a shell has below the lowest energy that is counted, as in the 2s bands of N, O and F, is left out, so its count can be short.", "Energies are from the Fermi level, and states are counted down to −12 eV, or −17 for Ba 5p. A shell may have gaps between its marks, so its centre is a mean and needn't be a level. Weight in a distant band can pull a mark far out, and the centre too.", "The U lowers the filled states of the shell that it acts on and raises the empty ones, so these figures depend on its size.", "Densities of states are of both spins, and are converged to about 5%, except beside narrow peaks and in dips. Those at the Fermi level are averaged over about 0.1 eV, so beside a steep edge they take in its tail.", "The rest of the states lies in shells that aren't named, such as most elements' outer s, or in no orbital, as between the atoms. Most metals' empty p shells aren't projected on, so their neighbours' counts and shares take in part of that weight.", "The empty d shell of Ba is projected on for the shares, and not for the counts.", "The d shell of Ba is wide enough to take in part of the neighbours' states, so its weight at the Fermi level can be too high.", "These states are calculated without spin–orbit coupling, which would split Ba 5p.", "The remaining notes are on the crystal's structure and ground state.", "r²SCAN+U can choose the wrong magnetic order, or give one to a crystal that really has none."], "caution": "The crystal's structure or ground state is in some doubt; see the notes after the results.", "values": {"filled_shells": {"Ba 5p": {"electrons_per_atom": 5.9, "centre_eV": -9.97, "lower_mark_eV": -10.4, "upper_mark_eV": -8.0}, "Fe 3d": {"electrons_per_atom": 5.7, "centre_eV": -5.71, "lower_mark_eV": -6.9, "upper_mark_eV": -1.9}, "Pd 4d": {"electrons_per_atom": 7.8, "centre_eV": -3.86, "lower_mark_eV": -5.9, "upper_mark_eV": -0.4}, "O 2p": {"electrons_per_atom": 5.1, "centre_eV": -2.09, "lower_mark_eV": -5.4, "upper_mark_eV": -0.4}}, "states_at_the_fermi_level_per_eV_per_atom": 0.6, "mean_states_per_eV_per_atom_in_ranges_from_the_fermi_level": {"−1.5 to 0 eV": 1.12, "−0.3 to 0 eV": 0.98, "0 to 0.3 eV": 0.22, "0 to 1.5 eV": 0.1}, "shares_at_the_fermi_level_percent": {"O 2p": 70, "Pd 4d": 20, "Fe 3d": 4, "Ba 5d": 2, "the rest": 4}, "states_at_the_fermi_level_per_eV_per_atom_of_its_element": {"Ba 5d": 0.068, "Fe 3d": 0.17, "Pd 4d": 1.79, "O 2p": 0.71}}, "structure": {"cell": {"a": 5.641, "c": 6.934}, "sites": [["Ba", "1a", 0, 0, 0], ["Ba", "2d", "1/3", "2/3", 0.3359], ["Fe", "2d", "1/3", "2/3", 0.8381], ["Pd", "1b", 0, 0, 0.5], ["O", "3e", 0.5, 0, 0], ["O", "6i", 0.1686, 0.8314, 0.6693]], "relaxed_in": "r²SCAN+U (U = 2.5 eV on Fe)", "starting_structure": "a calculated one from the Alexandria database"}, "ground_state": {"method": "r²SCAN+U", "program": "our DFT code", "energy_above_hull_meV_per_atom": 74, "magnetic_order": "antiferromagnetic", "kind_of_order_is_decided_in_this_method": false}, "notes_on_the_results": {"notes": ["Within 1.5 eV of the Fermi level the density of states, per eV and atom and averaged over about 0.1 eV, is highest (1.32) at −1.15 eV. It stays above half of that from −1.98 to −0.03 eV, which reaches beyond those 1.5 eV. Unaveraged, it is under 0.002, as in a gap or a very light band, from about +0.83 to +1.33 eV.", "The remaining notes are on the crystal's structure and ground state.", "The magnetic order is undecided, since the lowest states are too close to rank with confidence.", "The electrons with a U may settle in several states, and this is the lowest that a search found in this cell.", "The ground state's Fermi level lies about 0.8 eV below a gap of about 0.6 eV, with 4 holes between them for every 30 atoms.", "The crystal comes out as a metal with its U, which suits insulators: a U favours moments, and an order of charges or orbitals that would open a gap can be missed."]}, "run_times": {"this_property": ["Our DFT code, r²SCAN+U single point with density of states, 2 runs (30 atoms, 147 k-points, 980-point k-mesh for the density of states, spin-polarised): 4.0 to 4.2 min each on 16 vCPUs (AMD EPYC).", "Of these, the runs added for the analysis of the shells (methods run: r²SCAN+U) used 65 vCPU-minutes.", "Of these, the runs added for the analysis of the Fermi level (methods run: r²SCAN+U) used 67 vCPU-minutes.", "A calculation may also rest on runs that weren't added for it."]}}